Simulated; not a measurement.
{"formula": "BeTe", "space_group": "R-3m", "property": "refractive index and optical absorption", "method": {"name": "r²SCAN+rVV10 by independent particles, moved to HSE06's gap, without excitons, local fields, phonons or spin–orbit coupling", "program": "dft", "known_error": "In our tests on 54 crystals with direct gaps over 1.2 eV, it missed the refractive index measured below the gap by 3% on average, while Abbe numbers were about a quarter too high, and absorption near the edge was often only half the measured."}, "notes": ["Local fields would lower the index and the absorption most for light polarised perpendicular to its layers. In our tests on four layered semiconductors, that index less the one within the layers was 0.2 to 0.6 too high, so a large birefringence may be half the real one, and a small one many times too small or of the wrong sign. If p, d or f levels of Te form a band edge, spin–orbit coupling mixes them, which can brighten a weak or forbidden transition, though not one that parity forbids, and can shrink the spread between polarisations.", "The onsets share the error of HSE06's gap. In our tests on 150 semiconductors to which it gave 1 to 4 eV, HSE06 missed the measured gap by 0.3 eV on average, and was up to about 1 eV too narrow in ionic ones.", "Coordinates of k are in the reciprocal axes of the conventional cell.", "The remaining notes are on the crystal's structure and ground state.", "The gap in r²SCAN+rVV10 is typically 20 to 30% too narrow, by our tests.", "With spin–orbit coupling a gap in r²SCAN+rVV10 is usually too narrow, so it needn't be nearer the real one than the gap without."], "caution": "Some of these results are doubtful; see the notes after them.", "structure": {"cell": {"a": 3.949, "c": 22.663}, "sites": [["Be", "6c", 0, 0, 0.2024], ["Te", "6c", 0, 0, 0.0913]], "relaxed_in": "r²SCAN+rVV10", "starting_structure": "a calculated one from the Alexandria database"}, "values": {"refractive_index_at_long_wavelengths": 2.48, "electronic_permittivity": 6.16, "refractive_index_at_589_nm": 2.62, "refractive_index_at_589_nm_by_polarisation": {"across c": 2.64, "along c": 2.57}, "birefringence_at_long_wavelengths": 0.061, "birefringence_at_589_nm": 0.077, "abbe_number": 15, "onset_of_direct_absorption_at_1_per_μm_eV": 3.99, "onset_above_band_gap_eV": 1.35, "onset_of_direct_absorption_at_10_per_μm_eV": 4.36, "direct_absorption_at_589_nm_per_μm": 0, "efficiency_of_an_ideal_solar_cell_0.5_μm_thick_by_direct_absorption_percent": 0.3}, "measured": ["Measured on BeTe (zinc blende, F-43m): electronic permittivity 7 (298 K, infrared reflection).", "Measured on BeTe (F-43m): electronic permittivity 6.9.", "Measured on BeTe (F-43m): refractive index 2.65 (at 589 nm)."], "ground_state": {"method": "r²SCAN+rVV10", "program": "dft", "energy_above_hull_meV_per_atom": 127, "magnetic_order": "none"}, "notes_on_the_results": {"notes": ["Every transition is moved up by 0.36 eV, which makes the least direct gap 3.42 eV, as in HSE06. The band gap in HSE06 is 2.64 eV, and without phonons nothing is absorbed between the two.", "The transition across r²SCAN+rVV10's least direct gap, at the zone-boundary point k = (0, 0, 1.5), is forbidden or nearly so: its Kane energy 2|p|²/m is under 0.01 eV. The first transition at that point whose mean Kane energy is 1 eV or more lies 0.98 eV higher.", "Direct absorption that is under 1 per μm, but can still matter in a thick piece, begins at the least direct gap of 3.42 eV.", "Some polarisation reaches 1 per μm at 3.85 eV, and at 4.32 eV all of them do, a spread of 0.47 eV. By axis, it is first reached at 3.85 eV across c and 4.32 eV along c.", "Up to 10 eV, the mean ε₂, smoothed by 0.1 eV, has a peak of 23 at 5.6 eV.", "Sunlight (AM1.5G) offers 4.6 mA/cm² above the band gap of 2.64 eV, of which a film 500 nm thick on a mirror, with no reflection at its front, absorbs 0.1 by direct transitions. With only the radiative loss of a perfect absorber with that gap, a film's efficiency would be 0.3%. With so indirect a gap a real film also absorbs with a phonon's help, as silicon does, and could be far more efficient.", "Spin–orbit coupling, which is left out, narrows the least direct gap by 0.34 eV, and may move the onsets by as much. A solar cell's efficiency could be far from this one.", "The remaining notes are on the crystal's structure and ground state.", "The crystal's relaxation began in space group P-3m1 with 12 atoms in the primitive cell, and ended within 0.03 Å of the higher symmetry of space group R-3m.", "The crystal lies 127 meV per atom above another structure of this formula, one from the Materials Project in space group F-43m."]}, "run_times": {"this_property": ["HSE06 single point with band energies (4 atoms, 100 k-points, bands at 3 k-points): 9 s on 16 vCPUs (AMD EPYC).", "r²SCAN+rVV10 single point with independent-particle optics, 2 runs (4 atoms, 200 k-points): 9 s (1 k-point for the optics, 9 empty bands) and 21 s (20 empty bands, k·p interpolation between the k-points) on 4 vCPUs (AMD EPYC).", "Together these used 4.4 vCPU-minutes."]}}